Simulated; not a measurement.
{"formula": "SrMn(CO3)2", "space_group": "R-3", "property": "band gap", "method": {"name": "HSE06, without phonons or spin–orbit coupling", "program": "dft", "known_error": "We have no test on such salts of divalent manganese, and in our tests on ten ionic halides without moments, to which it gave 4 to 6 eV, HSE06 was 1.1 to 2.6 eV narrower than the measured band gap."}, "notes": ["Whether the gap is direct is judged in the zone of the magnetic cell, which is twice as large as the crystal's primitive cell and folds its bands.", "Excitations within a partly filled d shell can absorb light far below this gap.", "The remaining notes are on the crystal's structure and ground state.", "r²SCAN+U can choose the wrong magnetic order, or give one to a crystal that really has none."], "values": {"band_gap_eV": 5.45, "gap_type": "direct", "least_direct_gap_eV": 5.45, "sizes_of_the_largest_moments_within_atomic_spheres_μB": {"Mn": 4.3}}, "structure": {"cell": {"a": 4.991, "c": 16.884}, "sites": [["Sr", "3a", 0, 0, 0], ["Mn", "3b", 0, 0, 0.5], ["C", "6c", 0, 0, 0.2423], ["O", "18f", 0.0448, 0.2771, 0.2436]], "relaxed_in": "r²SCAN+U (U = 1.7 eV on Mn)", "starting_structure": "a calculated one from the Alexandria database"}, "ground_state": {"method": "r²SCAN+U", "program": "dft", "energy_above_hull_meV_per_atom": 19, "band_gap_eV": 4.39, "magnetic_order": "antiferromagnetic"}, "run_times": {"this_property": ["HSE06 single point with band energies (20 atoms, 24 k-points, bands at 5 k-points, spin-polarised): 44 s on 16 vCPUs (AMD EPYC)."]}}